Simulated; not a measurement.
{"material": "amorphous SiO₂/largely crystalline HfO₂ with an oxide layer of 75% Ti and 25% Tc", "family": "dipole layers between amorphous silica and largely crystalline hafnia", "design": {"dopant": "Tc", "codopant": "Ti", "share": 75}, "added_cations_1e14_per_cm2": {"Tc": 1.81, "Ti": 5.44}, "method": "Learned potentials made this structure. NEP89 quenched the two films, and PET-MAD relaxed them, and then, with every mass set to 25 u, melted the middle of the stack at 5000 K, held it at 3200 K for 4.5 ps, cooled it to 1400 K in 9 ps and then to 100 K, and relaxed it. r²SCAN at 500 eV (PAW, Γ point, dipole correction) then relaxed it for up to 12 steps, towards 0.12 eV/Å. Atoms tagged 0 stayed where the potentials put them, and those tagged 2 moved as one body. The undoped stacks' and crystalline oxides' values were calculated beforehand in the DFT code, with the same PAW files. A threshold shift is the vacuum step of a blank, which is the same stack with a layer of HfO₂, less this stack's. In trials with Tc alone, no chain of bonds joined the silica to the hafnia in 8 of 11 cells. The shift of such a cell is that of two separate faces with the oxide between them, and not of a bonded gate stack.", "check_against_measurements": "This method missed its check: for six elements, differences between mean shifts were 0.32 V off, where 0.25 was allowed and predicting no change gives 0.44. That supports a large change's direction, and not its size. The other quantities are unchecked. No measured shift was compared for Tc. Measured with Ti alone, in other stacks: about +0.25 V for 1 nm of its oxide (Maeng et al., Applied Physics Letters 96, 082905, 2010).", "limits": "There is no silicon channel, gate metal or fixed charge, and the layer was put at the interface by hand. The potentials have no explicit long-range electrostatics. PET-MAD's energies favour large dipoles more than r²SCAN's do, so it probably exaggerates differences between layers. The slab's free faces can set its gap. The melt's height is fixed by an assumed volume for each oxide, which the added thickness mostly repeats.", "note": "This is one small glass. Its step scatters from glass to glass by 0.6 to 1.2 V, depending on the layer, so only the mean of many is a prediction. A state's shares are as the DFT code divides it among the atoms, and another division would give other shares.", "zero_of_the_shifts": "The blank only adds HfO₂ to HfO₂, which should shift nothing, yet its vacuum step lies 0.26 ± 0.05 V from that of the stack with no layer, for an unknown cause. So the zero of these shifts is unsure by about that much, and those from the blank were mostly more negative than the measured ones.", "threshold_shift_of_all_cells_V": {"mean": -0.349, "standard_error": 0.079, "cells": 114, "mean_from_the_stack_with_no_layer": -0.101}, "r2SCAN": {"vacuum_step_hafnia_less_silica_eV": 0.358, "slab_gap_eV": 0.512, "highest_filled_state_shares": {"O": 0.96, "Si": 0.0, "Hf": 0.04, "Ti": 0.0, "Tc": 0.0}, "lowest_empty_state_shares": {"O": 0.46, "Si": 0.0, "Hf": 0.01, "Ti": 0.05, "Tc": 0.47}, "threshold_shift_V": -1.95, "largest_force_left_eV_per_angstrom": 0.587, "dopants": {"Tc": {"effective_coordination_number": 3.87, "oxygen_bond_angstrom": 1.722, "share_of_its_oxygens_on_Si": 0.12, "share_of_its_oxygens_on_Hf": 0.25}, "Ti": {"effective_coordination_number": 3.93, "oxygen_bond_angstrom": 1.831, "share_of_its_oxygens_on_Si": 0.05, "share_of_its_oxygens_on_Hf": 0.77}}, "Si_O_Si_bridges": 47, "oxygens_on_one_Si": 2, "O_O_bonds": 0}, "structure_from_the_learned_potentials": {"cell_angstrom": [10.5, 10.5, 30.0], "elements": "O O O Si O O Si O O Si Si Si O O Si Si O Si O Si O Si Si Si O O Si O Si O O O Si Si O O Si O O Si O O Si O O O O O O O O O O Si O Si Si O O Si O O O O O O O O Si O O O O O O O Hf Hf Hf Hf Hf Hf O Hf O Hf O O O O Hf O Hf O O O Hf O O Hf O O O O O O Hf Hf O O O O Hf Hf O O O O O O O O O O Hf O O O O O Hf Hf Hf Hf O Hf O Hf O O O O O Hf O O Ti O O O O O O O Ti Ti O Ti O Tc Ti O O O O O O Tc O O Ti", "tags": "100100001000001110111101111100100010100001000010111100110001100001110101211222212111111212221122221122111111212121212111212221212211222212121221111111111111111111111111111", "positions_angstrom": [[1.221, 10.037, 12.828], [1.394, 6.51, 7.511], [8.62, 4.161, 5.254], [0.694, 6.447, 10.956], [8.257, 10.079, 8.793], [5.277, 7.773, 5.725], [3.845, 8.242, 6.293], [9.301, 0.424, 6.692], [4.946, 8.287, 10.263], [4.896, 7.31, 9.004], [1.675, 0.043, 8.879], [8.517, 4.153, 8.382], [9.757, 8.275, 7.425], [2.667, 0.768, 7.842], [8.58, 10.037, 10.355], [6.566, 1.436, 11.016], [0.271, 2.568, 12.916], [6.628, 7.547, 6.579], [4.485, 5.86, 9.639], [2.55, 0.045, 11.982], [7.395, 6.95, 20.166], [7.768, 8.034, 12.21], [4.367, 3.67, 6.296], [5.19, 9.18, 11.57], [10.109, 9.789, 10.833], [10.18, 5.299, 11.46], [8.572, 5.148, 11.332], [0.796, 7.646, 12.029], [2.022, 5.938, 6.128], [6.277, 7.185, 8.146], [5.727, 0.052, 10.92], [3.202, 4.806, 6.162], [3.911, 0.792, 6.832], [8.727, 9.536, 7.343], [6.54, 2.328, 9.644], [3.847, 7.892, 7.897], [0.039, 9.06, 12.234], [3.892, 2.138, 5.874], [4.679, 3.568, 7.886], [0.535, 7.675, 8.231], [0.061, 2.708, 6.422], [8.212, 3.81, 12.205], [7.195, 4.681, 5.924], [7.486, 8.92, 6.511], [1.434, 8.998, 8.475], [0.747, 5.16, 5.412], [7.814, 8.66, 10.73], [3.81, 9.864, 6.051], [0.022, 7.049, 9.622], [8.086, 0.878, 11.172], [6.255, 8.512, 12.675], [3.069, 1.546, 12.344], [7.202, 4.192, 7.462], [10.064, 4.243, 6.073], [7.844, 6.42, 12.042], [3.694, 5.55, 11.026], [5.148, 2.332, 8.814], [7.341, 6.294, 5.863], [0.371, 0.977, 8.678], [4.114, 2.513, 11.568], [2.234, 0.016, 10.397], [2.702, 7.331, 5.539], [9.688, 4.899, 7.524], [8.979, 2.593, 8.498], [5.714, 4.137, 5.446], [2.138, 5.831, 10.711], [4.026, 2.178, 9.98], [8.199, 4.88, 9.792], [9.943, 1.676, 7.546], [4.308, 6.484, 12.19], [5.21, 1.019, 7.827], [3.778, 9.497, 12.338], [9.922, 0.916, 24.746], [6.817, 1.118, 17.431], [9.977, 9.745, 21.148], [1.173, 3.309, 22.73], [2.925, 4.726, 23.212], [1.173, 2.064, 24.318], [8.178, 7.308, 24.322], [4.747, 3.221, 20.572], [6.425, 4.727, 23.211], [1.225, 3.258, 20.67], [8.312, 10.291, 19.123], [7.408, 2.925, 17.934], [1.221, 4.057, 15.944], [0.434, 8.139, 17.494], [10.146, 4.474, 20.883], [8.184, 8.558, 22.739], [5.03, 8.668, 15.559], [1.174, 5.837, 22.931], [9.926, 9.972, 23.224], [1.176, 8.558, 22.738], [9.966, 0.506, 18.279], [6.186, 2.122, 19.724], [9.929, 8.604, 24.701], [2.924, 8.606, 24.694], [8.174, 2.061, 24.316], [2.922, 3.359, 24.687], [1.516, 7.049, 19.238], [4.868, 4.66, 16.485], [9.923, 3.357, 24.692], [4.673, 0.588, 22.928], [3.592, 4.942, 14.648], [0.621, 6.823, 16.001], [4.709, 4.339, 18.781], [2.645, 9.672, 20.992], [0.933, 8.373, 20.721], [2.989, 5.707, 19.186], [4.676, 5.841, 22.923], [9.856, 7.167, 21.082], [6.422, 3.358, 24.682], [7.615, 4.642, 19.06], [2.922, 9.974, 23.221], [6.201, 0.18, 19.035], [2.929, 6.164, 24.74], [6.561, 9.79, 20.906], [8.176, 0.584, 22.932], [6.021, 4.704, 21.102], [10.113, 9.774, 16.783], [6.124, 8.847, 17.923], [2.924, 0.918, 24.743], [3.176, 0.318, 15.257], [1.172, 0.586, 22.933], [4.671, 3.314, 22.728], [6.424, 9.975, 23.22], [4.089, 0.497, 18.363], [6.426, 6.164, 24.739], [5.67, 2.284, 12.089], [8.18, 3.309, 22.73], [8.177, 5.837, 22.928], [9.2, 5.834, 19.627], [2.397, 0.489, 19.558], [4.672, 2.064, 24.312], [4.677, 7.31, 24.318], [9.925, 6.162, 24.744], [9.926, 4.724, 23.216], [2.931, 4.613, 20.995], [1.176, 7.309, 24.323], [8.714, 2.398, 14.706], [6.427, 8.606, 24.692], [2.446, 8.761, 16.968], [4.675, 8.563, 22.736], [6.422, 0.918, 24.741], [8.298, 8.742, 20.582], [9.373, 7.704, 18.671], [10.04, 5.029, 17.939], [3.269, 1.319, 16.786], [3.962, 2.885, 16.445], [1.618, 1.446, 17.543], [1.739, 3.971, 18.815], [9.92, 4.832, 14.242], [6.63, 3.837, 16.444], [7.794, 7.882, 15.973], [3.775, 4.073, 11.665], [6.067, 5.836, 19.65], [3.182, 9.022, 15.457], [5.656, 6.276, 15.196], [0.458, 3.605, 17.51], [9.404, 2.411, 17.689], [6.252, 7.749, 16.558], [1.941, 5.719, 15.654], [3.071, 2.042, 20.628], [5.981, 6.294, 17.583], [2.773, 7.375, 14.523], [0.907, 9.616, 19.004], [3.102, 5.813, 17.093], [4.518, 6.79, 19.768], [9.44, 3.374, 13.549], [9.093, 8.678, 12.974], [0.57, 1.557, 19.87], [4.273, 6.46, 14.0]]}, "structure_after_r2SCAN": {"cell_angstrom": [10.5, 10.5, 30.0], "elements": "O O O Si O O Si O O Si Si Si O O Si Si O Si O Si O Si Si Si O O Si O Si O O O Si Si O O Si O O Si O O Si O O O O O O O O O O Si O Si Si O O Si O O O O O O O O Si O O O O O O O Hf Hf Hf Hf Hf Hf O Hf O Hf O O O O Hf O Hf O O O Hf O O Hf O O O O O O Hf Hf O O O O Hf Hf O O O O O O O O O O Hf O O O O O Hf Hf Hf Hf O Hf O Hf O O O O O Hf O O Ti O O O O O O O Ti Ti O Ti O Tc Ti O O O O O O Tc O O Ti", "tags": "100100001000001110111101111100100010100001000010111100110001100001110101211222212111111212221122221122111111212121212111212221212211222212121221111111111111111111111111111", "positions_angstrom": [[1.205, 10.107, 12.812], [1.394, 6.51, 7.511], [8.62, 4.161, 5.254], [0.68, 6.461, 10.983], [8.257, 10.079, 8.793], [5.277, 7.773, 5.725], [3.845, 8.242, 6.293], [9.301, 0.424, 6.692], [4.938, 8.325, 10.236], [4.896, 7.31, 9.004], [1.675, 0.043, 8.879], [8.517, 4.153, 8.382], [9.757, 8.275, 7.425], [2.667, 0.768, 7.842], [8.568, 10.045, 10.357], [6.552, 1.445, 11.007], [-0.305, 2.486, 13.74], [6.628, 7.547, 6.579], [4.483, 5.897, 9.712], [2.543, 0.088, 11.966], [7.033, 7.814, 20.347], [7.754, 8.055, 12.212], [4.367, 3.67, 6.296], [5.18, 9.208, 11.548], [10.1, 9.807, 10.825], [10.166, 5.346, 11.572], [8.571, 5.153, 11.371], [0.807, 7.697, 12.019], [2.022, 5.938, 6.128], [6.277, 7.185, 8.146], [5.708, 0.075, 10.884], [3.202, 4.806, 6.162], [3.911, 0.792, 6.832], [8.727, 9.536, 7.343], [6.54, 2.336, 9.634], [3.847, 7.892, 7.897], [0.032, 9.1, 12.233], [3.892, 2.138, 5.874], [4.679, 3.568, 7.886], [0.535, 7.675, 8.231], [0.061, 2.708, 6.422], [8.123, 3.827, 12.212], [7.195, 4.681, 5.924], [7.486, 8.92, 6.511], [1.434, 8.998, 8.475], [0.747, 5.16, 5.412], [7.814, 8.664, 10.725], [3.81, 9.864, 6.051], [0.03, 7.038, 9.623], [8.07, 0.884, 11.174], [6.245, 8.562, 12.658], [3.036, 1.599, 12.317], [7.202, 4.192, 7.462], [10.064, 4.243, 6.073], [7.82, 6.439, 12.042], [3.676, 5.62, 11.113], [5.148, 2.332, 8.814], [7.341, 6.294, 5.863], [0.371, 0.977, 8.678], [4.112, 2.564, 11.573], [2.238, 0.025, 10.386], [2.702, 7.331, 5.539], [9.688, 4.899, 7.524], [8.979, 2.593, 8.498], [5.714, 4.137, 5.446], [2.115, 5.822, 10.738], [4.024, 2.227, 9.984], [8.251, 4.87, 9.81], [9.943, 1.676, 7.546], [4.173, 6.609, 12.279], [5.21, 1.019, 7.827], [3.777, 9.554, 12.321], [9.559, 1.788, 24.958], [6.52, 1.945, 17.652], [9.636, 10.606, 21.336], [0.81, 4.181, 22.942], [2.562, 5.598, 23.423], [0.81, 2.935, 24.529], [7.816, 8.18, 24.533], [4.381, 4.087, 20.811], [6.062, 5.599, 23.422], [0.875, 4.098, 20.872], [7.972, 11.163, 19.36], [7.069, 3.746, 18.199], [0.787, 4.946, 16.084], [0.067, 8.965, 17.696], [9.809, 5.327, 21.044], [7.821, 9.429, 22.95], [4.763, 9.465, 15.744], [0.812, 6.708, 23.142], [9.563, 10.844, 23.436], [0.813, 9.43, 22.949], [9.632, 1.341, 18.518], [5.813, 2.971, 19.93], [9.566, 9.476, 24.912], [2.561, 9.478, 24.906], [7.811, 2.933, 24.528], [2.56, 4.231, 24.898], [1.141, 7.872, 19.449], [4.49, 5.371, 16.746], [9.56, 4.229, 24.903], [4.311, 1.46, 23.139], [3.217, 5.534, 14.869], [0.348, 7.707, 16.138], [4.342, 5.17, 18.972], [2.278, 10.526, 21.204], [0.578, 9.232, 20.942], [2.617, 6.544, 19.371], [4.313, 6.712, 23.134], [9.487, 8.026, 21.296], [6.059, 4.229, 24.893], [7.267, 5.503, 19.267], [2.559, 10.846, 23.432], [5.859, 1.039, 19.258], [2.566, 7.035, 24.951], [6.194, 10.646, 21.1], [7.813, 1.456, 23.143], [5.656, 5.574, 21.3], [9.772, 10.612, 17.0], [5.962, 9.662, 18.069], [2.561, 1.79, 24.954], [2.872, 0.974, 15.394], [0.809, 1.458, 23.144], [4.309, 4.186, 22.939], [6.061, 10.847, 23.431], [3.782, 1.22, 18.565], [6.063, 7.036, 24.95], [5.663, 2.292, 12.08], [7.817, 4.181, 22.941], [7.814, 6.709, 23.139], [8.843, 6.706, 19.846], [2.072, 1.317, 19.755], [4.31, 2.936, 24.523], [4.314, 8.182, 24.529], [9.562, 7.034, 24.955], [9.563, 5.596, 23.427], [2.571, 5.457, 21.176], [0.813, 8.181, 24.534], [7.597, 2.048, 14.488], [6.064, 9.478, 24.903], [2.147, 9.516, 17.145], [4.312, 9.434, 22.947], [6.059, 1.789, 24.952], [7.94, 9.599, 20.813], [9.014, 8.582, 18.882], [9.674, 5.995, 18.096], [2.966, 1.979, 16.967], [3.637, 3.577, 16.695], [1.36, 2.139, 17.733], [1.338, 4.81, 18.98], [8.746, 4.485, 14.957], [6.278, 4.622, 16.7], [7.44, 8.551, 16.065], [3.818, 4.129, 11.722], [5.716, 6.685, 19.854], [2.862, 9.699, 15.62], [5.251, 6.986, 15.371], [0.039, 4.548, 17.682], [9.078, 3.264, 17.902], [5.925, 8.542, 16.752], [1.631, 6.536, 15.832], [2.733, 2.892, 20.792], [5.649, 7.098, 17.748], [2.585, 8.03, 14.637], [0.584, 10.434, 19.194], [2.765, 6.602, 17.285], [4.155, 7.637, 19.9], [8.673, 3.181, 13.885], [9.087, 8.706, 12.966], [0.247, 2.395, 20.053], [3.968, 6.93, 14.098]]}, "run_times": ["melt and quench of 2 cells with the learned potential PET-MAD, 64 runs (171 atoms): 2,274 to 5,690 s each on 4 vCPUs (AMD EPYC, Intel Xeon).", "r²SCAN relaxation, 128 runs (171 atoms): 137 to 883 s each on 16 vCPUs (AMD EPYC, Intel Xeon).", "HSE06 single point, 3 runs (171 atoms): 1,009 to 1,162 s each on 16 vCPUs (AMD EPYC)."]}